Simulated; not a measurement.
{"formula": "Ti3CrRh2", "space_group": "Cmmm", "property": "plasma frequency and Fermi velocity", "method": {"name": "r²SCAN", "program": "The DFT code and BoltzTraP2 26.3.1", "known_error": "In our tests on 28 metals, its plasma frequencies missed the measured ones by 13% in the median and were mostly too high, most of all in the magnets Fe and FeSn, at 1.7 and 2.6 times the measured."}, "notes": ["BoltzTraP2 interpolated the bands from 946 irreducible k-points. The sums over the Fermi surface are at 300 K, without spin–orbit coupling. The plasma frequency is Drude's, unscreened. All electrons are taken to have one mean free path λ, which isn't calculated. Correlations that make electrons heavier are left out.", "The remaining notes are on the crystal's structure and ground state.", "r²SCAN puts the magnetic metals Cr, Fe and Co too low in energy beside many of their compounds, so one that has been made can seem unstable, most of all where that element is among its competing phases."], "structure": {"cell": {"a": 4.35, "b": 12.863, "c": 3.06}, "sites": [["Ti", "2a", 0, 0, 0], ["Ti", "4i", 0, 0.3417, 0], ["Cr", "2c", 0.5, 0, 0.5], ["Rh", "4j", 0, 0.1679, 0.5]], "relaxed_in": "r²SCAN", "starting_structure": "a guess, made by putting other elements into another crystal's structure, and relaxing or resizing it with learned potentials"}, "values": {"plasma_frequency_eV": 3.34, "rms_fermi_velocity_1e5_m_per_s": 4.19, "resistivity_times_mean_free_path_1e-16_ohm_m2": 20.1, "lowest_plasma_frequency_eV": 2.9, "highest_plasma_frequency_eV": 3.69, "resistivity_times_mean_free_path_along_best_axis_1e-16_ohm_m2": 15.2, "resistivity_times_mean_free_path_along_worst_axis_1e-16_ohm_m2": 29.4}, "ground_state": {"method": "r²SCAN", "program": "dft", "energy_above_hull_meV_per_atom": 9, "magnetic_order": "none"}, "notes_on_the_results": {"notes": ["The plasma frequency is 3.69 eV along c, 3.38 along a and 2.90 along b, with a root mean square of 3.34. On their own k-mesh, these sums have 0.35 states per eV and atom at the Fermi level.", "The resistivity times λ is 15.2 × 10⁻¹⁶ Ω m² along c, 20.3 along a and 29.4 along b, with a harmonic mean of 20.1."]}, "run_times": {"this_property": ["r²SCAN single point with band energies, 3 runs (6 atoms, 486 k-points): from 15 s (bands at 152 k-points) to 29 s (bands at 320 k-points) on 4 vCPUs (AMD EPYC), summing to 72 s.", "r²SCAN single point with band energies, 2 runs (6 atoms, 486 k-points): 13 s (bands at 384 k-points) and 13 s (bands at 946 k-points) on 16 vCPUs (AMD EPYC).", "BoltzTraP2, band interpolation and Boltzmann transport, 3 runs (6 atoms, 8 bands): from 5 s (152 irreducible k-points) to 10 s (946 irreducible k-points) on 4 vCPUs (AMD EPYC), summing to 21 s.", "Together these used 13 vCPU-minutes."]}}